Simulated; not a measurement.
{"formula": "CaIn5O8", "space_group": "F-43m", "property": "surface energy and work function", "of": {"face": "(1 1 0)", "termination": "half a plane of O, with half a plane of In at 0.17 Å, half a plane of O at 0.33 Å and CaIn3O4 at 1.83 Å beneath it as cut"}, "method": {"name": "r²SCAN on a slab", "program": "dft", "known_error": "In our r²SCAN tests, work functions were 0.2 eV too low on average and up to 0.7 (37 faces of 16 crystals), and five elements' mean surface energies within 21% of measurement; compounds' are untested."}, "notes": ["The surface stress is rough: in our test on one face of a metal, it went from 0.8 to 1.9 N/m with the mesh and the thickness.", "The cut isn't flat, but goes round some atoms.", "The cut breaks 16.4 In–O (2.18 Å) bonds per nm², for the two new faces together.", "The slab is bare and stoichiometric. A learned potential (PET-OMat) chose its cut and starting positions, from which r²SCAN relaxed it. A reconstruction may have been missed, and no other thickness was tried."], "caution": "Some of these results are doubtful; see the notes after them.", "structure": {"cell": {"a": 9.276}, "sites": [["Ca", "4a", 0, 0, 0], ["In", "4c", 0.25, 0.25, 0.25], ["In", "16e", 0.6262, 0.6262, 0.6262], ["O", "16e", 0.386, 0.386, 0.386], ["O", "16e", 0.8608, 0.8608, 0.8608]], "relaxed_in": "r²SCAN", "starting_structure": "a calculated one from the Alexandria database", "slab": {"atoms": 56, "thickness_A": 13.1, "surface_cell": {"a": 6.56, "b": 9.28, "gamma": 90.0}}}, "values": {"surface_energy_J_per_m2": 1.08, "work_function_eV": null, "tensile_surface_stress_averaged_over_directions_N_per_m": 0.2, "outer_atoms_move_out_from_slab_middle_A": {"O": -0.03}}, "ground_state": {"method": "r²SCAN", "program": "dft", "energy_above_hull_meV_per_atom": 56, "magnetic_order": "none"}, "notes_on_the_results": {"notes": ["The crystal has next to no gap, but the slab has one of 0.60 eV, and its Fermi level is taken at the middle of that. So its levels are unreliable, and aren't given as values.", "By its gap, even the slab's middle seems to have lost the crystal's carriers. So the surface energy and stress may depend on the slab's thickness, and needn't be a thick crystal's.", "Another cut of this face gives 1.08 J/m².", "The remaining notes are on the crystal's structure and ground state.", "The ground state's Fermi level lies about 2.3 eV above a gap of about 1.2 eV, with 1 electron between them for every 14 atoms, and about 0.7 eV below a gap of about 0.4 eV, with 1 hole between them for every 14 atoms."]}, "run_times": {"this_property": ["The learned potential PET-OMat, first guess at the structure, which DFT may not use (14 atoms): 11 s on 4 vCPUs (Intel Xeon).", "The learned potential PET-OMat, screening and relaxations of candidate slabs, 3 runs (at most 112 atoms): from 2.2 min (1 face) to 7.0 min (7 faces) on 16 vCPUs (AMD EPYC), summing to 13 min.", "r²SCAN relaxation in a fixed cell, 5 runs (cell with vacuum): from 15 s (28 atoms, 36 k-points, 4 steps) to 1.8 min (56 atoms, 24 k-points, 5 steps) on 16 vCPUs (AMD EPYC), summing to 6.5 min.", "r²SCAN single point, 6 runs: from 17 s (28 atoms, 81 k-points, cell with vacuum) to 2.6 min (28 atoms, 585 k-points) on 16 vCPUs (AMD EPYC), summing to 10 min.", "r²SCAN single point, 2 runs (14 atoms): 2.1 min (1,053 k-points) and 4.0 min (1,080 k-points) on 4 vCPUs (AMD EPYC).", "r²SCAN single point (28 atoms, 504 k-points): 2.9 min on 4 vCPUs (Intel Xeon 6975P-C).", "r²SCAN single point with band energies, 3 runs (cell with vacuum): from 19 s (28 atoms, 81 k-points, bands at 7 k-points) to 1.9 min (56 atoms, 54 k-points, bands at 14 k-points) on 16 vCPUs (AMD EPYC), summing to 3.9 min.", "Together these used 9.6 vCPU-hours.", "These runs were for 5 cuts of its faces together."]}}